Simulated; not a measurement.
{"material": "amorphous Nb₀.₇Si₀.₃O₁.₄₃N₀.₆₁ on InP", "family": "amorphous insulators on silicon, germanium and other cubic channels", "design": {"channel": "InP", "host": "Nb", "guest": "Si", "share": 0.3, "nitrogen": 0.3}, "what": "one periodic stack of amorphous Nb₀.₇Si₀.₃O₁.₄₃N₀.₆₁ and InP(001), with two interfaces", "formula": "In48Nb35N33O80P40Si15", "method": "A stack is periodic, with two abrupt interfaces on InP(001), and has no native oxide, interlayer, hydrogen or fixed charge. Both of the channel's faces end in In. The insulator has just enough extra anions to take the electrons of the faces' cut bonds. The insulator was melted and quenched between the faces by the learned potential PET-MAD, with every mass set to 25 u, under restraints that keep the channel whole, its back bonds free of anions, the anions apart and the film unpolarised. Then r²SCAN relaxed it for up to about eight steps at one k-point, with the channel's inner planes held, and lined up the two sides by the potentials at their atoms. The insulator's edges are medians over 6 cells of the glass alone, which PET-MAD quenched and r²SCAN relaxed. They are from PBE0 with 1/ε∞ of exact exchange, in one snapshot of PET-MAD's zero-point and 300 K vibrations. The channel's edges are HSE06's at r²SCAN's lattice, with the valence edge raised as spin–orbit coupling raises r²SCAN's. The code is our DFT code, but for the channel's lattice and spin–orbit shift and the glass's ε∞, which are VASP's.", "check_against_measurements": {"summary": "This method failed its check, against internal photoemission from one group on 12 channels and photoemission from seven groups on silicon. Between channels, a change in the insulator's conduction edge over the channel's valence edge was 0.68 eV off (root mean square), where 0.5 was allowed and predicting no change gives 0.70. A change of insulator was 0.69 eV off for electrons, against 0.64, and 0.87 for holes, against 0.92. Without silica, both were about twice as far off as predicting no change. Against internal photoemission, the conduction edges of insulators other than silica lay 0.5 eV too low on silicon, on average, and 0.5 eV too high on germanium. Barriers for holes were 0.7 eV too high on average, and Al₂O₃'s and HfO₂'s on silicon 0.9 to 2.3 eV too high. Nine of the alloy channels weren't compared, SiGe among them. The channel's gap, which the barrier for electrons subtracts, is unchecked, as are the density, the permittivity and the bonds.", "properties": {}}, "caveats": ["The potential feels no long-range field, and it sets where the ions near the interface end up, and so the interface's dipole. Melting eight pairs again in r²SCAN moved their mean barriers by up to 0.7 eV, and the standard errors leave that out.", "A stack has a gap if r²SCAN gives it over 0.3 eV at its one k-point. The others are averaged in, and the mean is unsound if they are the majority.", "By our own rule, a cell is partly crystallised if its cations' strongest Bragg peak is over half a perfect crystal's. Glassy ones have 0.15 to 0.4 of it, and some lie between.", "The hybrid's gaps of these glasses can miss those of real films by about 2 eV either way. Silica's is 9.9 eV against a measured 8.9 (Afanas'ev and Stesmans, 2000)."], "this_stack": {"electron_barrier_ev": 1.412, "hole_barrier_ev": 1.391, "r2scan_gap_at_one_k_point_ev": 1.71}, "mean_of_all_stacks": {"electron_barrier_ev": 1.338, "hole_barrier_ev": 1.461, "percent_with_a_gap": 100.0}, "partly_crystallised": false, "strongest_bragg_peak_of_the_cations": 0.162, "mean_atom_of_the_channel_faces": {"bonds_to_insulator_anions": 2.312, "bonds_to_insulator_cations": 0.188, "bonds_along_the_face": 0.0, "share_with_under_four_bonds": 0.062}, "largest_force_left_ev_angstrom": 0.137, "quench_ps": 13.8, "structure_from_learned_potential": {"lattice_angstrom": [[11.81, 0.0, 0.0], [0.0, 11.81, 0.0], [0.0, 0.0, 34.235]], "sites_fractional": [["In", 0.0138, 0.0276, 0.4334], ["In", 0.2256, 0.2256, 0.4206], ["In", 0.9859, 0.4739, 0.4153], ["In", 0.2271, 0.7187, 0.4275], ["In", 0.5402, 0.0043, 0.442], ["In", 0.7359, 0.2618, 0.4383], ["In", 0.4871, 0.5113, 0.4418], ["In", 0.7115, 0.7248, 0.4223], ["P", 0.1276, 0.364, 0.3771], ["P", 0.3844, 0.1104, 0.3941], ["P", 0.1244, 0.8788, 0.3915], ["P", 0.3767, 0.6198, 0.3883], ["P", 0.6108, 0.3836, 0.3938], ["P", 0.8588, 0.1242, 0.3918], ["P", 0.617, 0.8816, 0.3862], ["P", 0.8613, 0.6205, 0.385], ["In", 0.9854, 0.2352, 0.3436], ["In", 0.2524, 0.9972, 0.3461], ["In", 0.9998, 0.7529, 0.3458], ["In", 0.2536, 0.503, 0.3429], ["In", 0.497, 0.2485, 0.3478], ["In", 0.7502, 0.0002, 0.3446], ["In", 0.4946, 0.7486, 0.3446], ["In", 0.7367, 0.4899, 0.3439], ["P", 0.125, 0.125, 0.3018], ["P", 0.375, 0.375, 0.3018], ["P", 0.125, 0.625, 0.3018], ["P", 0.375, 0.875, 0.3018], ["P", 0.625, 0.125, 0.3018], ["P", 0.875, 0.375, 0.3018], ["P", 0.625, 0.625, 0.3018], ["P", 0.875, 0.875, 0.3018], ["In", 0.0, 0.0, 0.2587], ["In", 0.25, 0.25, 0.2587], ["In", 0.0, 0.5, 0.2587], ["In", 0.25, 0.75, 0.2587], ["In", 0.5, 0.0, 0.2587], ["In", 0.75, 0.25, 0.2587], ["In", 0.5, 0.5, 0.2587], ["In", 0.75, 0.75, 0.2587], ["P", 0.125, 0.375, 0.2156], ["P", 0.375, 0.125, 0.2156], ["P", 0.125, 0.875, 0.2156], ["P", 0.375, 0.625, 0.2156], ["P", 0.625, 0.375, 0.2156], ["P", 0.875, 0.125, 0.2156], ["P", 0.625, 0.875, 0.2156], ["P", 0.875, 0.625, 0.2156], ["In", 0.0, 0.25, 0.1725], ["In", 0.25, 0.0, 0.1725], ["In", 0.0, 0.75, 0.1725], ["In", 0.25, 0.5, 0.1725], ["In", 0.5, 0.25, 0.1725], ["In", 0.75, 0.0, 0.1725], ["In", 0.5, 0.75, 0.1725], ["In", 0.75, 0.5, 0.1725], ["P", 0.125, 0.125, 0.1294], ["P", 0.375, 0.375, 0.1294], ["P", 0.125, 0.625, 0.1294], ["P", 0.375, 0.875, 0.1294], ["P", 0.625, 0.125, 0.1294], ["P", 0.875, 0.375, 0.1294], ["P", 0.625, 0.625, 0.1294], ["P", 0.875, 0.875, 0.1294], ["In", 0.9991, 0.9995, 0.0881], ["In", 0.2515, 0.2506, 0.0855], ["In", 0.9952, 0.5107, 0.0858], ["In", 0.2459, 0.753, 0.0851], ["In", 0.5051, 0.995, 0.0874], ["In", 0.7365, 0.2618, 0.0874], ["In", 0.4972, 0.5062, 0.0828], ["In", 0.7482, 0.7482, 0.0832], ["P", 0.1387, 0.4, 0.0463], ["P", 0.3705, 0.1091, 0.0451], ["P", 0.1143, 0.8759, 0.0416], ["P", 0.3762, 0.6432, 0.0387], ["P", 0.6179, 0.3719, 0.0355], ["P", 0.8695, 0.1334, 0.0519], ["P", 0.6338, 0.8876, 0.0426], ["P", 0.8755, 0.6218, 0.0353], ["In", 0.009, 0.2534, 0.0174], ["In", 0.2436, 0.9947, 0.9974], ["In", 0.9705, 0.7921, 0.9919], ["In", 0.2588, 0.5109, 0.9945], ["In", 0.4939, 0.2228, 0.9997], ["In", 0.7762, 0.019, 0.9983], ["In", 0.4843, 0.7947, 0.9974], ["In", 0.7827, 0.4581, 0.9934], ["O", 0.6623, 0.7925, 0.5571], ["O", 0.7909, 0.6306, 0.593], ["N", 0.8832, 0.4445, 0.5475], ["O", 0.5787, 0.6609, 0.4562], ["Nb", 0.7587, 0.2603, 0.817], ["Nb", 0.6612, 0.7783, 0.8262], ["O", 0.4323, 0.1843, 0.8425], ["O", 0.8317, 0.4091, 0.7999], ["Nb", 0.4248, 0.6769, 0.7651], ["O", 0.3576, 0.6708, 0.7106], ["O", 0.6671, 0.5932, 0.5218], ["O", 0.0903, 0.4007, 0.8619], ["O", 0.887, 0.7663, 0.7418], ["O", 0.8936, 0.5786, 0.8683], ["O", 0.7411, 0.0585, 0.621], ["O", 0.001, 0.5493, 0.6136], ["N", 0.2323, 0.3021, 0.7109], ["O", 0.6047, 0.8731, 0.656], ["N", 0.3667, 0.2377, 0.9549], ["O", 0.3612, 0.3067, 0.6361], ["N", 0.1969, 0.0371, 0.938], ["O", 0.8084, 0.8398, 0.6186], ["Si", 0.8043, 0.1148, 0.584], ["Nb", 0.0249, 0.0086, 0.9306], ["Nb", 0.8615, 0.6368, 0.7151], ["O", 0.8438, 0.6651, 0.937], ["Si", 0.2957, 0.2037, 0.8444], ["O", 0.087, 0.4021, 0.4842], ["Nb", 0.7349, 0.9999, 0.7909], ["O", 0.2696, 0.2671, 0.8858], ["O", 0.2859, 0.8214, 0.9681], ["Nb", 0.66, 0.471, 0.6754], ["O", 0.1566, 0.1938, 0.9931], ["O", 0.1006, 0.7044, 0.7664], ["O", 0.8066, 0.8471, 0.9764], ["O", 0.4152, 0.4725, 0.9634], ["Si", 0.353, 0.3245, 0.6841], ["N", 0.519, 0.5558, 0.7704], ["O", 0.5119, 0.325, 0.8958], ["O", 0.1944, 0.6209, 0.9468], ["N", 0.2317, 0.5555, 0.6504], ["O", 0.1049, 0.3603, 0.5887], ["N", 0.69, 0.9422, 0.8425], ["Nb", 0.3814, 0.3805, 0.9223], ["N", 0.6617, 0.194, 0.8557], ["Nb", 0.9609, 0.3226, 0.565], ["O", 0.974, 0.2378, 0.5183], ["O", 0.911, 0.3339, 0.4484], ["O", 0.9802, 0.906, 0.4755], ["O", 0.6167, 0.1008, 0.9769], ["N", 0.0722, 0.1351, 0.7413], ["O", 0.201, 0.3936, 0.9439], ["O", 0.8712, 0.3171, 0.8645], ["Nb", 0.0974, 0.5675, 0.4935], ["O", 0.9845, 0.5535, 0.7303], ["O", 0.2271, 0.0871, 0.8515], ["Nb", 0.215, 0.7663, 0.9257], ["O", 0.0675, 0.8499, 0.6057], ["O", 0.7586, 0.1708, 0.7673], ["O", 0.4767, 0.2304, 0.5466], ["Nb", 0.4962, 0.295, 0.6007], ["O", 0.9117, 0.0352, 0.574], ["O", 0.6565, 0.0944, 0.701], ["O", 0.6018, 0.7144, 0.9585], ["N", 0.7944, 0.4733, 0.6497], ["O", 0.4703, 0.9349, 0.9594], ["O", 0.9019, 0.9929, 0.77], ["Si", 0.017, 0.2835, 0.4755], ["Nb", 0.9487, 0.9294, 0.6163], ["O", 0.5208, 0.0957, 0.9061], ["O", 0.4295, 0.2145, 0.7033], ["Nb", 0.2118, 0.1979, 0.9413], ["N", 0.5564, 0.1788, 0.6239], ["O", 0.719, 0.1299, 0.5471], ["N", 0.3098, 0.6705, 0.8065], ["O", 0.7539, 0.7911, 0.4782], ["Nb", 0.7217, 0.4544, 0.5365], ["Nb", 0.0081, 0.8305, 0.7782], ["N", 0.4863, 0.8218, 0.7349], ["N", 0.4325, 0.6959, 0.6332], ["N", 0.6088, 0.1462, 0.4686], ["Si", 0.2004, 0.9671, 0.8321], ["O", 0.3495, 0.7274, 0.8947], ["Si", 0.3669, 0.0865, 0.6959], ["Nb", 0.6114, 0.04, 0.6549], ["Nb", 0.1507, 0.494, 0.9004], ["O", 0.1172, 0.5804, 0.4348], ["O", 0.0807, 0.4094, 0.7711], ["O", 0.8567, 0.2395, 0.5952], ["N", 0.5011, 0.7903, 0.8144], ["O", 0.0272, 0.5555, 0.8094], ["N", 0.3867, 0.4846, 0.4915], ["O", 0.2423, 0.0811, 0.6771], ["N", 0.1581, 0.5747, 0.5468], ["Nb", 0.3982, 0.5401, 0.6309], ["O", 0.5461, 0.4459, 0.6322], ["N", 0.6278, 0.3314, 0.7871], ["O", 0.064, 0.8337, 0.9368], ["Nb", 0.983, 0.3688, 0.8197], ["Nb", 0.157, 0.5109, 0.5993], ["O", 0.904, 0.9827, 0.8917], ["N", 0.5797, 0.0422, 0.7737], ["N", 0.6504, 0.3286, 0.7041], ["Nb", 0.7206, 0.7764, 0.9345], ["Si", 0.0881, 0.5614, 0.7629], ["N", 0.3919, 0.4612, 0.6907], ["O", 0.6903, 0.7484, 0.8812], ["N", 0.7874, 0.1685, 0.9224], ["Nb", 0.9018, 0.7887, 0.4981], ["N", 0.693, 0.3516, 0.4941], ["O", 0.0309, 0.192, 0.9212], ["Si", 0.8724, 0.5769, 0.6275], ["N", 0.9598, 0.6435, 0.4897], ["Nb", 0.0976, 0.0253, 0.6972], ["O", 0.3214, 0.9263, 0.8099], ["Nb", 0.6167, 0.2265, 0.7412], ["Si", 0.283, 0.5545, 0.6988], ["Si", 0.8805, 0.5486, 0.9145], ["O", 0.2048, 0.5402, 0.737], ["O", 0.5372, 0.8807, 0.486], ["N", 0.9595, 0.7703, 0.8251], ["N", 0.0855, 0.9751, 0.8043], ["O", 0.8327, 0.0995, 0.8297], ["Si", 0.7768, 0.7645, 0.5814], ["O", 0.8817, 0.7992, 0.5517], ["Si", 0.9959, 0.6467, 0.8451], ["Nb", 0.8887, 0.2808, 0.9211], ["O", 0.3069, 0.4906, 0.8874], ["Nb", 0.5866, 0.7472, 0.5088], ["O", 0.2589, 0.2545, 0.8021], ["O", 0.4487, 0.6996, 0.5293], ["O", 0.8867, 0.6721, 0.6624], ["Nb", 0.6692, 0.501, 0.7792], ["N", 0.9554, 0.0156, 0.9761], ["O", 0.0008, 0.4967, 0.9286], ["O", 0.6756, 0.9474, 0.9245], ["Nb", 0.615, 0.2193, 0.518], ["O", 0.106, 0.6437, 0.8758], ["O", 0.4499, 0.017, 0.6679], ["N", 0.7356, 0.5403, 0.7306], ["O", 0.7048, 0.6223, 0.8142], ["N", 0.9968, 0.2189, 0.8052], ["Nb", 0.4578, 0.9416, 0.7698], ["N", 0.0934, 0.1759, 0.4555], ["O", 0.635, 0.3634, 0.5695], ["O", 0.2075, 0.8643, 0.8651], ["Nb", 0.5116, 0.7569, 0.6758], ["Nb", 0.3493, 0.7776, 0.8419], ["O", 0.3579, 0.0345, 0.7399], ["N", 0.9818, 0.0181, 0.6613], ["Si", 0.0069, 0.0825, 0.7834], ["O", 0.2314, 0.6756, 0.4876], ["O", 0.6094, 0.6382, 0.6809], ["Nb", 0.3352, 0.5819, 0.5282], ["N", 0.3377, 0.5004, 0.581], ["Si", 0.5313, 0.2012, 0.8751], ["O", 0.7188, 0.843, 0.7784], ["O", 0.0941, 0.8967, 0.7253], ["Nb", 0.1615, 0.2704, 0.756], ["Nb", 0.7655, 0.0533, 0.8788], ["O", 0.8947, 0.3237, 0.9778], ["Si", 0.5639, 0.0185, 0.9424], ["O", 0.7909, 0.4505, 0.9286]]}, "structure_after_r2scan": {"lattice_angstrom": [[11.81, 0.0, 0.0], [0.0, 11.81, 0.0], [0.0, 0.0, 34.235]], "sites_fractional": [["In", 0.0232, 0.027, 0.4341], ["In", 0.2336, 0.2282, 0.4201], ["In", 0.9955, 0.4773, 0.4194], ["In", 0.2389, 0.7222, 0.4283], ["In", 0.552, 0.0041, 0.4441], ["In", 0.7459, 0.2626, 0.4409], ["In", 0.4967, 0.5122, 0.4437], ["In", 0.7193, 0.7254, 0.423], ["P", 0.131, 0.3663, 0.3777], ["P", 0.3918, 0.1099, 0.3949], ["P", 0.1303, 0.8786, 0.3916], ["P", 0.3859, 0.62, 0.3888], ["P", 0.6184, 0.3822, 0.3958], ["P", 0.8647, 0.1238, 0.3933], ["P", 0.6229, 0.8821, 0.3872], ["P", 0.8693, 0.6193, 0.3864], ["In", 0.9882, 0.2375, 0.3446], ["In", 0.2559, 0.0001, 0.3463], ["In", 0.0026, 0.7541, 0.3461], ["In", 0.2571, 0.5063, 0.3437], ["In", 0.5009, 0.2506, 0.3485], ["In", 0.7538, 0.0029, 0.3451], ["In", 0.4987, 0.7514, 0.3448], ["In", 0.7406, 0.4921, 0.345], ["P", 0.125, 0.125, 0.3018], ["P", 0.375, 0.375, 0.3018], ["P", 0.125, 0.625, 0.3018], ["P", 0.375, 0.875, 0.3018], ["P", 0.625, 0.125, 0.3018], ["P", 0.875, 0.375, 0.3018], ["P", 0.625, 0.625, 0.3018], ["P", 0.875, 0.875, 0.3018], ["In", 0.0, 0.0, 0.2587], ["In", 0.25, 0.25, 0.2587], ["In", 0.0, 0.5, 0.2587], ["In", 0.25, 0.75, 0.2587], ["In", 0.5, 0.0, 0.2587], ["In", 0.75, 0.25, 0.2587], ["In", 0.5, 0.5, 0.2587], ["In", 0.75, 0.75, 0.2587], ["P", 0.125, 0.375, 0.2156], ["P", 0.375, 0.125, 0.2156], ["P", 0.125, 0.875, 0.2156], ["P", 0.375, 0.625, 0.2156], ["P", 0.625, 0.375, 0.2156], ["P", 0.875, 0.125, 0.2156], ["P", 0.625, 0.875, 0.2156], ["P", 0.875, 0.625, 0.2156], ["In", 0.0, 0.25, 0.1725], ["In", 0.25, 0.0, 0.1725], ["In", 0.0, 0.75, 0.1725], ["In", 0.25, 0.5, 0.1725], ["In", 0.5, 0.25, 0.1725], ["In", 0.75, 0.0, 0.1725], ["In", 0.5, 0.75, 0.1725], ["In", 0.75, 0.5, 0.1725], ["P", 0.125, 0.125, 0.1294], ["P", 0.375, 0.375, 0.1294], ["P", 0.125, 0.625, 0.1294], ["P", 0.375, 0.875, 0.1294], ["P", 0.625, 0.125, 0.1294], ["P", 0.875, 0.375, 0.1294], ["P", 0.625, 0.625, 0.1294], ["P", 0.875, 0.875, 0.1294], ["In", 0.0025, 0.9962, 0.0859], ["In", 0.2517, 0.2484, 0.0854], ["In", 0.9934, 0.5134, 0.0853], ["In", 0.2461, 0.7519, 0.0854], ["In", 0.5069, 0.994, 0.0869], ["In", 0.7397, 0.2571, 0.0865], ["In", 0.4982, 0.5039, 0.0829], ["In", 0.7497, 0.7475, 0.0829], ["P", 0.1401, 0.4012, 0.0469], ["P", 0.3655, 0.1025, 0.0457], ["P", 0.1238, 0.8739, 0.0404], ["P", 0.3744, 0.6379, 0.0394], ["P", 0.6178, 0.3697, 0.0358], ["P", 0.8651, 0.1241, 0.0489], ["P", 0.6449, 0.894, 0.0425], ["P", 0.875, 0.6233, 0.0337], ["In", 0.0061, 0.256, 0.0205], ["In", 0.2688, 0.972, 0.9923], ["In", 0.9701, 0.8012, 0.9917], ["In", 0.255, 0.5088, 0.9935], ["In", 0.4896, 0.2198, 0.0019], ["In", 0.7816, 0.0318, 0.9869], ["In", 0.4976, 0.7848, 0.0043], ["In", 0.7793, 0.4572, 0.9929], ["O", 0.6854, 0.7872, 0.5584], ["O", 0.8099, 0.6225, 0.5948], ["N", 0.9014, 0.4412, 0.5482], ["O", 0.5905, 0.6596, 0.4581], ["Nb", 0.7481, 0.2389, 0.8214], ["Nb", 0.6625, 0.7548, 0.8262], ["O", 0.4286, 0.1701, 0.843], ["O", 0.8233, 0.3827, 0.8037], ["Nb", 0.4262, 0.6567, 0.7657], ["O", 0.3299, 0.6506, 0.7215], ["O", 0.6893, 0.5925, 0.522], ["O", 0.0806, 0.3789, 0.8631], ["O", 0.8905, 0.7619, 0.739], ["O", 0.885, 0.5638, 0.868], ["O", 0.7696, 0.0592, 0.623], ["O", 0.016, 0.533, 0.6138], ["N", 0.2385, 0.2772, 0.7116], ["O", 0.6396, 0.8777, 0.6539], ["N", 0.3612, 0.2329, 0.9579], ["O", 0.3791, 0.2979, 0.6392], ["N", 0.1958, 0.0298, 0.9384], ["O", 0.8322, 0.8341, 0.6187], ["Si", 0.8302, 0.1147, 0.5854], ["Nb", 0.0277, 0.9997, 0.9313], ["Nb", 0.8535, 0.6348, 0.7123], ["O", 0.8327, 0.6464, 0.9376], ["Si", 0.2918, 0.1885, 0.8456], ["O", 0.1033, 0.4003, 0.4828], ["Nb", 0.7402, 0.9802, 0.7928], ["O", 0.2656, 0.2507, 0.887], ["O", 0.2743, 0.8022, 0.965], ["Nb", 0.6797, 0.4649, 0.681], ["O", 0.1474, 0.1898, 0.9944], ["O", 0.0977, 0.6797, 0.7659], ["O", 0.8025, 0.8457, 0.9724], ["O", 0.4073, 0.468, 0.9623], ["Si", 0.3612, 0.3098, 0.6872], ["N", 0.5156, 0.5298, 0.7674], ["O", 0.505, 0.3092, 0.8975], ["O", 0.1811, 0.603, 0.9457], ["N", 0.2399, 0.5487, 0.6531], ["O", 0.1324, 0.3557, 0.5889], ["N", 0.6933, 0.9177, 0.8443], ["Nb", 0.3749, 0.3707, 0.9225], ["N", 0.6548, 0.1687, 0.8624], ["Nb", 0.9846, 0.3227, 0.5661], ["O", 0.9939, 0.2373, 0.5197], ["O", 0.9216, 0.3328, 0.4507], ["O", 0.9955, 0.9039, 0.4765], ["O", 0.6011, 0.0934, 0.9775], ["N", 0.081, 0.1158, 0.7435], ["O", 0.1941, 0.3807, 0.944], ["O", 0.8611, 0.2919, 0.8682], ["Nb", 0.1218, 0.5659, 0.4928], ["O", 0.9672, 0.5417, 0.7309], ["O", 0.229, 0.0679, 0.8509], ["Nb", 0.2054, 0.7474, 0.9228], ["O", 0.0912, 0.8469, 0.6067], ["O", 0.7563, 0.1546, 0.7714], ["O", 0.4968, 0.2331, 0.5515], ["Nb", 0.5163, 0.2971, 0.6049], ["O", 0.9351, 0.033, 0.5743], ["O", 0.6793, 0.0909, 0.7034], ["O", 0.5976, 0.7035, 0.9616], ["N", 0.8139, 0.4724, 0.6554], ["O", 0.4518, 0.9287, 0.9672], ["O", 0.9036, 0.979, 0.7721], ["Si", 0.0306, 0.282, 0.4761], ["Nb", 0.9712, 0.9252, 0.6166], ["O", 0.4938, 0.0802, 0.909], ["O", 0.442, 0.2006, 0.7068], ["Nb", 0.2076, 0.1919, 0.9448], ["N", 0.5821, 0.1826, 0.6281], ["O", 0.7408, 0.1334, 0.5498], ["N", 0.3147, 0.6471, 0.8087], ["O", 0.7728, 0.7845, 0.4783], ["Nb", 0.7398, 0.455, 0.5396], ["Nb", 0.012, 0.8097, 0.7771], ["N", 0.5007, 0.7978, 0.7339], ["N", 0.4635, 0.6855, 0.6465], ["N", 0.6198, 0.1447, 0.4717], ["Si", 0.2059, 0.9471, 0.8316], ["O", 0.346, 0.706, 0.8948], ["Si", 0.3855, 0.0696, 0.6967], ["Nb", 0.6379, 0.0434, 0.6561], ["Nb", 0.1419, 0.4762, 0.9005], ["O", 0.1396, 0.5757, 0.4341], ["O", 0.0584, 0.3817, 0.7696], ["O", 0.8842, 0.2386, 0.5971], ["N", 0.5031, 0.7732, 0.8137], ["O", 0.0201, 0.532, 0.8095], ["N", 0.4035, 0.4847, 0.495], ["O", 0.2635, 0.0608, 0.6763], ["N", 0.1785, 0.5681, 0.5471], ["Nb", 0.4099, 0.536, 0.6384], ["O", 0.5577, 0.445, 0.6403], ["N", 0.6173, 0.3066, 0.7926], ["O", 0.06, 0.8232, 0.9336], ["Nb", 0.9781, 0.3445, 0.8205], ["Nb", 0.1754, 0.5069, 0.6003], ["O", 0.8943, 0.9663, 0.8956], ["N", 0.5867, 0.0189, 0.7739], ["N", 0.658, 0.3239, 0.7113], ["Nb", 0.7142, 0.7617, 0.935], ["Si", 0.0721, 0.5377, 0.7622], ["N", 0.3887, 0.4483, 0.6949], ["O", 0.6814, 0.7292, 0.8821], ["N", 0.7893, 0.1402, 0.9316], ["Nb", 0.92, 0.7841, 0.4981], ["N", 0.7068, 0.3489, 0.4979], ["O", 0.0245, 0.1797, 0.9235], ["Si", 0.8922, 0.5703, 0.6297], ["N", 0.9836, 0.6408, 0.488], ["Nb", 0.1182, 0.0107, 0.6987], ["O", 0.3268, 0.9058, 0.8095], ["Nb", 0.6172, 0.2123, 0.7437], ["Si", 0.2744, 0.535, 0.7029], ["Si", 0.8706, 0.5317, 0.9139], ["O", 0.1847, 0.5021, 0.7364], ["O", 0.559, 0.8795, 0.488], ["N", 0.9553, 0.7499, 0.823], ["N", 0.0898, 0.9525, 0.8042], ["O", 0.8246, 0.0819, 0.8329], ["Si", 0.8005, 0.7567, 0.5822], ["O", 0.9058, 0.7867, 0.5522], ["Si", 0.9889, 0.627, 0.8441], ["Nb", 0.88, 0.2632, 0.9244], ["O", 0.2974, 0.4739, 0.8863], ["Nb", 0.6047, 0.7449, 0.5107], ["O", 0.2522, 0.2435, 0.804], ["O", 0.4674, 0.7001, 0.532], ["O", 0.9149, 0.6683, 0.6622], ["Nb", 0.6642, 0.4769, 0.7798], ["N", 0.9689, 0.9944, 0.9788], ["O", 0.9903, 0.479, 0.928], ["O", 0.6503, 0.9329, 0.9256], ["Nb", 0.6311, 0.2181, 0.5208], ["O", 0.0983, 0.6247, 0.8749], ["O", 0.478, 0.0079, 0.6702], ["N", 0.7396, 0.5265, 0.7345], ["O", 0.699, 0.5959, 0.8154], ["N", 0.9939, 0.1935, 0.8088], ["Nb", 0.4665, 0.9178, 0.7702], ["N", 0.1037, 0.1739, 0.4553], ["O", 0.6529, 0.3734, 0.5754], ["O", 0.2096, 0.8447, 0.8646], ["Nb", 0.5623, 0.7616, 0.6793], ["Nb", 0.3537, 0.7566, 0.8427], ["O", 0.3699, 0.0123, 0.7398], ["N", 0.0028, 0.0101, 0.6625], ["Si", 0.0128, 0.0627, 0.7847], ["O", 0.2516, 0.677, 0.4882], ["O", 0.6771, 0.6515, 0.683], ["Nb", 0.3531, 0.5818, 0.5317], ["N", 0.3602, 0.5074, 0.5856], ["Si", 0.5209, 0.183, 0.878], ["O", 0.7249, 0.821, 0.78], ["O", 0.107, 0.8812, 0.7258], ["Nb", 0.1616, 0.2555, 0.7562], ["Nb", 0.7559, 0.0305, 0.881], ["O", 0.8908, 0.3193, 0.9793], ["Si", 0.5444, 0.0077, 0.9453], ["O", 0.7799, 0.4349, 0.9286]]}, "definitions": "The barrier for holes is the channel's valence edge less the insulator's, and that for electrons is the insulator's conduction edge less the channel's. By our own rule, the glass's valence edge passes over one filled level for every 20 anions, which in oxides usually puts it 0.2 to 0.7 eV under the highest, and with nitrogen can put it further. Its conduction edge passes over up to as many empty levels that are spread over fewer than ten atoms.", "run_times": ["r²SCAN and HSE06 on the channel's crystal in our DFT code (8 atoms): 28 s on 16 vCPUs (AMD EPYC).", "melt, quench and vibrations of the glass with PET-MAD, 6 runs (104 atoms): 1,892 to 3,090 s each on 4 vCPUs (AMD EPYC).", "r²SCAN relaxation of the glass in our DFT code, 6 runs (104 atoms): 329 to 1,751 s each on 16 vCPUs (AMD EPYC, Intel Xeon).", "levels of the glass in our DFT code, once with HSE06 and twice with dielectric-dependent PBE0, 6 runs (104 atoms): 271 to 624 s each on 16 vCPUs (Intel Xeon).", "melt and quench of the insulator on the channel with PET-MAD, 10 runs (251 atoms): 1,198 to 1,576 s each on 16 vCPUs (AMD EPYC).", "r²SCAN relaxation of the stack in our DFT code, 10 runs (251 atoms): 214 to 502 s each on 16 vCPUs (AMD EPYC, Intel Xeon)."]}